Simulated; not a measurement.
{"material": "amorphous SiO₂/largely crystalline HfO₂ with an oxide layer of 50% In and 50% La, at 10.9×10¹⁴ cations/cm²", "family": "thinner and thicker dipole layers between amorphous silica and largely crystalline hafnia", "design": {"dopant": "In", "codopant": "La", "share": 50, "cations": 12}, "added_cations_1e14_per_cm2": {"In": 5.44, "La": 5.44}, "method": "Learned potentials made this structure. NEP89 quenched the two films, and PET-MAD relaxed them, and then, with every mass set to 25 u, melted the middle of the stack at 5000 K, held it at 3200 K for 4.5 ps, cooled it to 1400 K in 9 ps and then to 100 K, and relaxed it. r²SCAN at 500 eV (PAW, Γ point, dipole correction) then relaxed it for up to 12 steps, towards 0.12 eV/Å. Atoms tagged 0 stayed where the potentials put them, and those tagged 2 moved as one body. The undoped stacks' and crystalline oxides' values were calculated beforehand in the DFT code, with the same PAW files. A threshold shift is the vacuum step of a blank, which is the same stack with a layer of HfO₂, less this stack's. The blank's layer has as many cations as this one. What HSE06 adds to the blank is taken from a blank with eight. No cell was tested for whether bonds still join the silica to the hafnia.", "check_against_measurements": "At this dose the method failed its check. With La, Al and Y, mean shifts from the blank were 0.37 V off, where predicting no shift gives 0.29, though the three came out in the measured order. From the stack with no layer, which wasn't the check's zero, they were 0.20 V off. The measured values were interpolated or scaled from other doses, and the other elements and quantities are unchecked at this one. No measured shift was compared for In. Measured with La alone, in other stacks: −55 mV for each 10¹⁴/cm² (Suarez-Segovia et al., IEEE Electron Device Letters), and −0.35 V from a cap of unknown dose (Sato et al., VLSI Symposium 2008).", "limits": "There is no silicon channel, gate metal or fixed charge, and the layer was put at the interface by hand. The potentials have no explicit long-range electrostatics. PET-MAD's energies favour large dipoles more than r²SCAN's do, so it probably exaggerates differences between layers. The slab's free faces can set its gap. The melt's height is fixed by an assumed volume for each oxide, which the added thickness mostly repeats.", "note": "This is one small glass. Its step scatters from glass to glass by 0.6 to 1.2 V, depending on the layer, so only the mean of many is a prediction. A state's shares are as the DFT code divides it among the atoms, and another division would give other shares.", "zero_of_the_shifts": "The blank only adds HfO₂ to HfO₂, which should shift nothing, yet its vacuum step lies 0.41 ± 0.05 V from that of the stack with no layer, for an unknown cause. So the zero of these shifts is unsure by about that much, and those from the blank were mostly more negative than the measured ones.", "threshold_shift_of_all_cells_V": {"mean": -0.712, "standard_error": 0.066, "cells": 126, "mean_from_the_stack_with_no_layer": -0.309}, "r2SCAN": {"vacuum_step_hafnia_less_silica_eV": -1.857, "slab_gap_eV": 3.626, "highest_filled_state_shares": {"O": 0.93, "Si": 0.01, "Hf": 0.01, "In": 0.03, "La": 0.02}, "lowest_empty_state_shares": {"O": 0.56, "Si": 0.03, "Hf": 0.04, "In": 0.32, "La": 0.05}, "threshold_shift_V": 0.201, "largest_force_left_eV_per_angstrom": 0.107, "dopants": {"In": {"effective_coordination_number": 4.89, "oxygen_bond_angstrom": 2.128, "share_of_its_oxygens_on_Si": 0.29, "share_of_its_oxygens_on_Hf": 0.58}, "La": {"effective_coordination_number": 5.6, "oxygen_bond_angstrom": 2.438, "share_of_its_oxygens_on_Si": 0.27, "share_of_its_oxygens_on_Hf": 0.67}}, "Si_O_Si_bridges": 43, "oxygens_on_one_Si": 10, "O_O_bonds": 0}, "structure_from_the_learned_potentials": {"cell_angstrom": [10.5, 10.5, 30.0], "elements": "O Si O O Si O O O O O O O Si Si O O Si Si O O Si O O O O O O Si Si O Si Si O Si Si Si O Si O O O Si Si O O O O O Si Si O O Si Si O O O O O O Si O O O O Si O O O O Si O O O O Hf O O Hf O O O O O O O Hf O O O O O O Hf O O O O Hf O O O Hf Hf O O Hf Hf O O O O O O O O Hf O Hf O Hf Hf O Hf O Hf O Hf O Hf Hf O Hf O O Hf O Hf Hf O O Hf O Hf In O La La O In La O O La O La In O O O O In O La In O O O O In O O O O", "tags": "111010100010011100000100100111111011000101011111000100100001010010110010122222112211112221212122112212111122211111121222122221212111212122211211111111111111111111111111111111", "positions_angstrom": [[0.87, 5.888, 11.873], [3.983, 9.672, 14.767], [9.464, 1.76, 11.777], [10.174, 3.996, 5.07], [4.196, 1.926, 10.858], [6.128, 1.006, 5.548], [3.227, 2.632, 9.764], [4.032, 7.667, 8.172], [0.287, 7.834, 7.386], [8.171, 8.088, 7.736], [5.428, 1.37, 9.946], [9.475, 1.37, 5.462], [5.433, 10.312, 6.443], [3.578, 4.154, 9.346], [9.827, 8.545, 9.731], [0.287, 0.344, 13.707], [9.619, 8.668, 8.136], [2.504, 10.096, 6.704], [2.319, 4.42, 5.449], [2.261, 8.677, 5.902], [0.765, 8.012, 5.842], [7.006, 6.983, 9.838], [1.303, 0.606, 6.331], [10.314, 9.224, 5.231], [5.888, 8.048, 11.978], [5.412, 8.695, 6.125], [7.575, 3.194, 5.372], [1.76, 7.124, 12.512], [4.364, 8.518, 11.916], [5.117, 4.558, 9.711], [6.95, 6.927, 11.471], [7.996, 1.898, 11.156], [10.392, 4.323, 9.705], [4.936, 7.294, 6.868], [5.996, 4.177, 11.032], [1.035, 4.62, 10.85], [6.409, 2.52, 7.675], [6.594, 1.3, 8.736], [6.242, 6.45, 7.315], [2.439, 4.99, 10.123], [8.523, 5.543, 8.294], [0.721, 8.9, 10.491], [10.264, 0.127, 6.115], [7.92, 1.18, 9.653], [0.777, 8.388, 12.057], [3.284, 1.237, 11.964], [7.404, 3.405, 10.798], [6.271, 5.495, 11.877], [9.132, 2.937, 5.779], [0.816, 5.0, 5.703], [6.099, 10.469, 7.926], [1.865, 7.934, 9.809], [6.217, 2.586, 6.05], [9.75, 4.507, 8.168], [3.314, 7.274, 12.093], [9.269, 3.171, 7.383], [0.504, 5.069, 7.301], [4.152, 6.164, 5.991], [0.719, 6.55, 5.138], [4.082, 9.137, 10.431], [3.755, 4.588, 6.222], [6.32, 9.265, 17.969], [2.544, 9.824, 8.296], [3.454, 4.271, 7.785], [1.977, 2.739, 15.072], [7.463, 6.754, 8.308], [1.927, 0.899, 17.537], [1.002, 10.446, 10.437], [3.888, 0.28, 6.302], [4.923, 3.544, 5.723], [3.184, 8.625, 9.173], [9.679, 10.195, 7.578], [9.5, 2.716, 14.736], [2.753, 2.286, 22.91], [0.027, 2.277, 23.104], [4.157, 7.527, 23.4], [2.785, 0.528, 24.86], [8.037, 0.529, 24.861], [5.241, 7.517, 18.891], [0.781, 1.917, 20.006], [0.021, 5.774, 23.109], [8.031, 4.028, 24.875], [1.832, 4.309, 19.941], [9.324, 4.037, 21.248], [3.35, 0.525, 21.274], [9.353, 9.406, 18.965], [9.404, 4.024, 23.4], [2.781, 4.026, 24.87], [0.346, 0.522, 24.919], [9.332, 7.528, 21.198], [2.744, 5.771, 22.912], [3.991, 3.869, 21.293], [7.994, 5.772, 22.914], [8.07, 2.356, 20.731], [8.004, 2.288, 22.914], [0.028, 9.272, 23.101], [7.902, 4.45, 16.864], [3.444, 8.294, 18.349], [1.495, 2.276, 24.492], [8.034, 7.525, 24.865], [4.089, 7.432, 21.293], [5.592, 7.532, 24.93], [8.704, 2.541, 16.585], [2.531, 2.3, 20.826], [4.81, 8.476, 15.486], [8.944, 2.25, 18.847], [4.157, 4.028, 23.399], [6.746, 2.28, 24.497], [5.274, 9.276, 23.108], [5.342, 3.316, 17.625], [5.985, 6.756, 17.208], [1.672, 7.214, 20.495], [3.68, 5.21, 16.414], [6.787, 7.23, 20.209], [6.953, 4.247, 20.374], [0.342, 7.525, 24.924], [3.012, 5.742, 20.765], [5.597, 0.528, 24.922], [9.409, 7.523, 23.397], [5.59, 4.028, 24.928], [0.13, 0.53, 18.673], [4.163, 0.53, 23.396], [2.782, 7.525, 24.867], [6.741, 5.777, 24.5], [5.278, 2.281, 23.107], [9.513, 5.79, 16.854], [5.27, 5.78, 23.113], [3.012, 9.084, 20.663], [2.751, 9.275, 22.911], [8.118, 5.89, 20.768], [5.771, 4.889, 16.473], [7.276, 1.653, 15.609], [1.494, 9.272, 24.492], [8.48, 7.254, 16.046], [8.003, 9.275, 22.912], [5.279, 3.476, 19.609], [0.34, 4.024, 24.926], [9.414, 0.524, 23.394], [6.744, 9.277, 24.494], [5.807, 4.244, 14.685], [1.31, 9.582, 19.608], [1.49, 5.772, 24.496], [4.914, 9.444, 19.981], [0.05, 7.826, 19.45], [0.545, 3.894, 14.055], [4.457, 5.544, 19.327], [2.528, 3.429, 17.242], [9.549, 7.771, 13.932], [10.261, 5.517, 15.024], [1.22, 0.769, 15.514], [7.408, 9.537, 20.437], [0.137, 3.953, 17.329], [8.954, 0.641, 21.243], [4.394, 0.167, 17.938], [8.331, 7.11, 12.225], [5.487, 2.176, 14.046], [6.902, 8.61, 16.09], [8.076, 9.501, 14.559], [3.644, 2.24, 19.187], [0.531, 7.109, 17.586], [4.15, 9.555, 13.151], [1.099, 1.258, 11.942], [7.115, 1.335, 12.448], [2.598, 7.263, 16.271], [10.383, 3.9, 19.404], [9.367, 5.881, 19.132], [6.315, 1.709, 20.087], [9.946, 0.867, 16.778], [2.442, 9.516, 15.291], [8.7, 0.89, 13.872], [1.624, 7.073, 14.093], [1.1, 3.438, 12.015], [4.963, 3.134, 11.784], [4.468, 0.578, 15.43]]}, "structure_after_r2SCAN": {"cell_angstrom": [10.5, 10.5, 30.0], "elements": "O Si O O Si O O O O O O O Si Si O O Si Si O O Si O O O O O O Si Si O Si Si O Si Si Si O Si O O O Si Si O O O O O Si Si O O Si Si O O O O O O Si O O O O Si O O O O Si O O O O Hf O O Hf O O O O O O O Hf O O O O O O Hf O O O O Hf O O O Hf Hf O O Hf Hf O O O O O O O O Hf O Hf O Hf Hf O Hf O Hf O Hf O Hf Hf O Hf O O Hf O Hf Hf O O Hf O Hf In O La La O In La O O La O La In O O O O In O La In O O O O In O O O O", "tags": "111010100010011100000100100111111011000101011111000100100001010010110010122222112211112221212122112212111122211111121222122221212111212122211211111111111111111111111111111111", "positions_angstrom": [[0.864, 5.848, 11.789], [3.865, 9.58, 14.704], [9.486, 1.769, 11.718], [10.174, 3.996, 5.07], [4.185, 1.895, 10.814], [6.128, 1.006, 5.548], [3.227, 2.596, 9.718], [4.032, 7.667, 8.172], [0.287, 7.834, 7.386], [8.171, 8.088, 7.736], [5.435, 1.348, 9.936], [9.475, 1.37, 5.462], [5.433, 10.312, 6.443], [3.592, 4.126, 9.334], [9.828, 8.508, 9.731], [0.213, 0.196, 13.576], [9.619, 8.668, 8.136], [2.504, 10.096, 6.704], [2.319, 4.42, 5.449], [2.261, 8.677, 5.902], [0.765, 8.012, 5.842], [6.961, 6.98, 9.817], [1.303, 0.606, 6.331], [10.314, 9.224, 5.231], [5.9, 8.036, 11.974], [5.412, 8.695, 6.125], [7.575, 3.194, 5.372], [1.782, 7.033, 12.459], [4.373, 8.494, 11.886], [5.126, 4.523, 9.701], [6.93, 6.899, 11.439], [8.017, 1.884, 11.113], [10.385, 4.281, 9.682], [4.936, 7.294, 6.868], [5.983, 4.15, 11.036], [1.042, 4.572, 10.798], [6.409, 2.52, 7.675], [6.594, 1.3, 8.736], [6.242, 6.45, 7.315], [2.454, 4.958, 10.104], [8.523, 5.543, 8.294], [0.733, 8.837, 10.479], [10.264, 0.127, 6.115], [7.939, 1.19, 9.61], [0.815, 8.318, 12.042], [3.285, 1.196, 11.926], [7.397, 3.39, 10.826], [6.231, 5.484, 11.863], [9.132, 2.937, 5.779], [0.816, 5.0, 5.703], [6.099, 10.469, 7.926], [1.873, 7.886, 9.778], [6.217, 2.586, 6.05], [9.75, 4.507, 8.168], [3.339, 7.239, 12.077], [9.269, 3.171, 7.383], [0.504, 5.069, 7.301], [4.152, 6.164, 5.991], [0.719, 6.55, 5.138], [4.078, 9.125, 10.417], [3.755, 4.588, 6.222], [6.315, 9.019, 17.809], [2.544, 9.824, 8.296], [3.454, 4.271, 7.785], [1.842, 2.509, 14.87], [7.463, 6.754, 8.308], [1.823, 0.657, 17.409], [1.023, 10.38, 10.407], [3.888, 0.28, 6.302], [4.923, 3.544, 5.723], [3.178, 8.616, 9.16], [9.679, 10.195, 7.578], [9.333, 2.565, 14.593], [2.676, 2.019, 22.654], [-0.05, 2.01, 22.848], [4.08, 7.26, 23.144], [2.708, 0.262, 24.605], [7.96, 0.262, 24.605], [5.195, 7.313, 18.69], [0.69, 1.684, 19.812], [-0.056, 5.507, 22.853], [7.954, 3.761, 24.619], [1.764, 4.069, 19.678], [9.246, 3.762, 21.004], [3.27, 0.266, 20.965], [9.268, 9.127, 18.701], [9.327, 3.757, 23.144], [2.704, 3.759, 24.614], [0.27, 0.256, 24.663], [9.245, 7.275, 20.959], [2.668, 5.505, 22.657], [3.913, 3.626, 21.05], [7.918, 5.505, 22.658], [7.947, 2.1, 20.478], [7.927, 2.021, 22.658], [-0.049, 9.005, 22.845], [7.787, 4.254, 16.711], [3.371, 8.135, 18.289], [1.418, 2.01, 24.236], [7.957, 7.258, 24.609], [4.03, 7.169, 21.037], [5.516, 7.265, 24.674], [8.582, 2.325, 16.437], [2.456, 2.05, 20.58], [4.729, 8.406, 15.401], [8.857, 2.025, 18.638], [4.08, 3.761, 23.143], [6.669, 2.013, 24.241], [5.197, 9.01, 22.852], [5.253, 3.074, 17.373], [5.814, 6.573, 16.943], [1.601, 6.96, 20.268], [3.585, 4.966, 16.189], [6.73, 6.912, 19.949], [6.854, 3.985, 20.213], [0.266, 7.258, 24.669], [2.933, 5.498, 20.518], [5.52, 0.261, 24.666], [9.332, 7.256, 23.141], [5.513, 3.761, 24.672], [0.04, 0.281, 18.489], [4.086, 0.263, 23.14], [2.705, 7.258, 24.611], [6.664, 5.51, 24.244], [5.201, 2.014, 22.851], [9.416, 5.564, 16.659], [5.194, 5.513, 22.858], [2.956, 8.819, 20.358], [2.675, 9.008, 22.656], [8.064, 5.609, 20.528], [5.679, 4.676, 16.247], [7.146, 1.38, 15.523], [1.417, 9.006, 24.236], [8.397, 7.058, 15.923], [7.927, 9.008, 22.656], [5.188, 3.309, 19.349], [0.263, 3.757, 24.67], [9.337, 0.257, 23.138], [6.667, 9.01, 24.238], [5.757, 4.026, 14.477], [1.172, 9.326, 19.445], [1.413, 5.505, 24.24], [4.959, 9.193, 19.832], [-0.016, 7.58, 19.219], [0.41, 3.708, 13.924], [4.382, 5.309, 19.07], [2.439, 3.189, 17.005], [9.572, 7.628, 13.85], [10.124, 5.351, 14.82], [1.14, 0.544, 15.391], [7.396, 9.22, 20.217], [0.026, 3.702, 17.088], [8.883, 0.402, 20.981], [4.584, 0.116, 17.87], [8.339, 7.032, 12.141], [5.403, 1.935, 13.906], [6.836, 8.412, 15.896], [8.028, 9.301, 14.411], [3.574, 2.061, 18.955], [0.487, 6.866, 17.371], [4.165, 9.56, 13.104], [1.09, 1.202, 11.892], [7.124, 1.22, 12.344], [2.605, 7.074, 16.153], [10.318, 3.639, 19.168], [9.31, 5.616, 18.913], [6.219, 1.469, 19.72], [9.837, 0.649, 16.59], [2.317, 9.296, 15.102], [8.642, 0.697, 13.768], [1.622, 6.866, 14.03], [1.126, 3.374, 11.935], [4.939, 3.096, 11.754], [4.243, 0.5, 15.407]]}, "run_times": ["melt and quench of 2 cells with the learned potential PET-MAD, 64 runs (174 atoms): 2,218 to 4,965 s each on 4 vCPUs (AMD EPYC, Intel Xeon).", "r²SCAN relaxation, 128 runs (174 atoms): 149 to 1,180 s each on 16 vCPUs (AMD EPYC, Intel Xeon).", "HSE06 single point, 4 runs (174 atoms): 470 to 795 s each on 16 vCPUs (AMD EPYC, Intel Xeon)."]}